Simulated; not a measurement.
{"material": "amorphous Al₄₁Si₂₉Ge₁₈B₁₂ oxide", "family": "silicate glasses and oxynitrides", "design": {"base": "Al", "second": "Si", "second_percent": 29, "third": "B", "third_percent": 12, "fourth": "Ge", "fourth_percent": 18, "nitrogen": 0}, "nominal_atomic_percent": {"Al": 14.99, "B": 4.39, "Ge": 6.58, "O": 63.44, "Si": 10.6}, "method": "One cell of this glass, which learned potentials quenched from the melt and DFT then relaxed. One cell's values scatter about the glass's. Springs kept the hot anions from pairing. So fast a quench leaves more disorder than a real glass has, and the composition may really crystallise or unmix. VASP then calculated the cells in r²SCAN+rVV10 at one k-point, without spin. A cell counts as relaxed if no force is over 0.15 eV/Å. A learned potential proposes how the ions follow a strain or a field, and directions in which it slides are pinned. That can leave one cell's modulus a fifth too high. The moduli are Voigt's averages, an upper bound. Neighbours are counted within 1.32 times the cation's usual distance to its three nearest anions, and their means are over the cations. The mean bond length averages each kind of bond's median. The formation energy is from the elements' crystals and molecules, whose runs had their own cutoff and k-meshes, with no correction. The electrons' responses are plain r²SCAN's. The spectrum is of independent electrons on a finer mesh, with the empty bands raised by HSE06's shift. Tauc's line is fitted where α is 30,000 to 200,000 per cm, and no gap is given where it ends well below the cells' lowest transitions. The index is at 633 nm, from ε∞ in a finite field, with that spectrum's dispersion.", "check_against_measurements": {"summary": "Against measurements on dense films and bulk glasses of oxides and oxynitrides, this method's mean error, and its root-mean-square error in a change, were: density 1% low and 5% (45 cases); Young's modulus 18% low and 21% (29 cases); index 1% high and 3% (34 cases); dielectric constant κ 3% low and 37% (76 cases); Tauc gap 13% low and 23% (31 cases, and 1 with no value). Over amorphous materials of all sorts, they were 1% high and 2% for 50 bond lengths, and 1% high and 13% for 53 coordination numbers. No formation energy or thermal conductivity was compared.", "properties": {"density": {"bar": "met", "least_change_taken_as_resolved": "12%"}, "Young's modulus": {"bar": "missed, with an error in a change of 21% (23% among films), against a bar of 11% and 64% for predicting no change", "least_change_taken_as_resolved": "26%"}, "refractive index": {"bar": "missed, with an error in a change of 4.1% among films, against a bar of 3.5% and 19% for predicting no change", "least_change_taken_as_resolved": "7%"}, "dielectric constant κ": {"bar": "missed, with an error in a change of 37% (45% among films), against a bar of 15% and 90% for predicting no change", "least_change_taken_as_resolved": "45%"}, "Tauc gap": {"bar": "missed, with an error in a change of 23%, against a bar of 9% and 39% for predicting no change", "least_change_taken_as_resolved": "26%"}, "mean bond length": {"bar": "missed, with an error in a change of 2.7% among films, against a bar of 2% and 22% for predicting no change", "least_change_taken_as_resolved": "4%"}, "mean coordination number": {"bar": "missed, with an error in a change of 13% (15% among films), against a bar of 10% and 69% for predicting no change", "least_change_taken_as_resolved": "17%"}}}, "atoms_in_the_cell": {"Al": 14, "B": 4, "Ge": 7, "O": 63, "Si": 11}, "density_g_per_cm3": 2.739, "youngs_modulus_gpa": 74.22, "mean_coordination": 4.028, "mean_bond_length_angstrom": 1.698, "formation_energy_ev_per_atom": -2.707, "static_dielectric_constant": 5.411, "refractive_index": 1.554, "tauc_gap_ev": 5.147, "bulk_modulus_gpa": 43.434, "shear_modulus_gpa": 30.538, "electronic_dielectric_constant": 2.381, "hse06_gap_between_levels_at_gamma_ev": 4.562, "failures": [], "structure_from_the_learned_potential": {"cubic_cell_side_angstrom": 11.107, "positions_angstrom": {"Al": [[4.791, 6.888, 9.445], [4.414, 0.904, 3.876], [7.645, 8.018, 5.105], [8.81, 4.68, 3.859], [3.4, 1.058, 11.003], [3.583, 10.541, 6.462], [6.126, 0.988, 9.326], [8.048, 9.991, 9.788], [4.601, 5.274, 3.508], [6.047, 8.706, 8.021], [6.811, 10.076, 1.0], [8.971, 5.518, 0.789], [7.629, 7.507, 10.629], [3.92, 9.924, 9.657]], "B": [[10.829, 4.03, 10.164], [6.539, 4.929, 10.847], [6.809, 1.239, 2.27], [10.252, 10.853, 8.453]], "Ge": [[7.332, 2.116, 4.76], [9.788, 0.217, 5.768], [10.431, 6.56, 9.161], [6.416, 10.835, 6.478], [0.375, 4.807, 1.986], [1.293, 1.998, 6.389], [8.818, 5.569, 6.723]], "O": [[10.691, 1.673, 5.906], [6.295, 6.204, 10.194], [1.893, 1.481, 10.373], [0.626, 7.665, 9.285], [9.283, 6.713, 10.499], [10.154, 10.429, 4.341], [9.644, 10.528, 9.582], [6.15, 1.497, 3.569], [9.726, 10.41, 7.236], [3.941, 10.716, 2.876], [7.405, 5.607, 3.579], [10.92, 4.878, 9.115], [7.086, 0.158, 8.044], [3.335, 10.372, 0.285], [9.614, 6.786, 7.648], [2.093, 7.211, 7.066], [5.654, 4.72, 7.501], [6.652, 2.163, 1.312], [0.248, 0.54, 8.451], [7.996, 9.066, 0.24], [1.001, 3.384, 2.709], [4.994, 0.287, 5.51], [9.778, 5.174, 2.441], [7.295, 6.499, 6.195], [10.819, 2.704, 10.016], [4.109, 2.163, 0.977], [7.536, 8.463, 8.981], [2.363, 0.639, 6.327], [7.681, 6.752, 1.284], [6.956, 8.159, 3.546], [0.612, 8.794, 5.646], [3.242, 9.111, 5.616], [1.253, 6.294, 1.881], [1.438, 2.688, 7.991], [2.752, 8.466, 2.029], [2.609, 9.272, 8.699], [4.414, 0.581, 9.581], [5.209, 6.508, 2.428], [2.954, 4.775, 3.577], [6.397, 2.626, 8.864], [3.096, 6.705, 9.46], [5.287, 3.845, 2.752], [5.252, 7.143, 7.639], [2.135, 7.175, 4.299], [5.358, 9.191, 1.318], [9.342, 7.997, 4.924], [9.632, 5.046, 5.336], [4.947, 5.835, 5.169], [6.523, 2.732, 6.153], [1.57, 3.341, 5.33], [5.108, 8.619, 9.67], [7.931, 0.557, 5.478], [7.384, 0.055, 2.207], [6.848, 11.089, 10.564], [0.216, 8.402, 3.068], [6.888, 9.125, 6.308], [5.426, 4.246, 0.094], [8.504, 2.946, 3.882], [8.202, 4.212, 7.651], [3.202, 2.089, 3.81], [7.792, 4.51, 11.096], [10.679, 4.606, 0.344], [4.931, 10.076, 7.566]], "Si": [[10.61, 8.852, 4.469], [6.759, 6.807, 2.677], [2.06, 8.052, 5.671], [2.268, 3.384, 3.86], [0.856, 1.821, 9.241], [2.13, 7.711, 8.624], [1.629, 7.601, 2.816], [5.321, 3.162, 1.327], [5.687, 6.008, 6.526], [3.861, 9.627, 1.71], [6.726, 3.51, 7.597]]}}, "structure_relaxed_by_dft": {"cubic_cell_side_angstrom": 11.084, "positions_angstrom": {"Al": [[4.783, 6.869, 9.422], [4.407, 0.901, 3.879], [7.628, 8.0, 5.102], [8.796, 4.678, 3.842], [3.387, 1.05, 10.988], [3.586, 10.516, 6.448], [6.12, 0.989, 9.329], [8.04, 9.979, 9.776], [4.58, 5.276, 3.503], [6.043, 8.696, 8.009], [6.82, 10.053, 1.014], [8.956, 5.516, 0.79], [7.612, 7.5, 10.614], [3.923, 9.909, 9.626]], "B": [[10.789, 4.013, 10.122], [6.527, 4.923, 10.828], [6.796, 1.246, 2.262], [10.234, 10.814, 8.427]], "Ge": [[7.315, 2.12, 4.752], [9.769, 0.202, 5.751], [10.402, 6.553, 9.142], [6.417, 10.824, 6.477], [0.38, 4.789, 1.959], [1.287, 1.994, 6.376], [8.814, 5.559, 6.704]], "O": [[10.659, 1.668, 5.889], [6.287, 6.195, 10.167], [1.881, 1.451, 10.348], [0.626, 7.648, 9.287], [9.259, 6.703, 10.482], [10.111, 10.399, 4.31], [9.64, 10.501, 9.569], [6.127, 1.505, 3.566], [9.697, 10.36, 7.213], [3.948, 10.698, 2.867], [7.391, 5.606, 3.577], [10.86, 4.86, 9.067], [7.085, 0.161, 8.05], [3.349, 10.345, 0.283], [9.582, 6.797, 7.631], [2.069, 7.187, 7.052], [5.65, 4.717, 7.498], [6.623, 2.166, 1.301], [0.253, 0.529, 8.406], [8.006, 9.05, 0.252], [0.992, 3.359, 2.689], [4.987, 0.289, 5.505], [9.764, 5.168, 2.428], [7.277, 6.481, 6.183], [10.777, 2.683, 9.982], [4.081, 2.169, 0.982], [7.523, 8.454, 8.973], [2.367, 0.637, 6.317], [7.66, 6.743, 1.284], [6.928, 8.159, 3.547], [0.619, 8.798, 5.615], [3.253, 9.076, 5.615], [1.256, 6.278, 1.854], [1.433, 2.689, 7.979], [2.756, 8.447, 2.027], [2.605, 9.244, 8.69], [4.41, 0.588, 9.57], [5.186, 6.506, 2.423], [2.937, 4.762, 3.543], [6.397, 2.624, 8.87], [3.089, 6.672, 9.439], [5.288, 3.853, 2.759], [5.239, 7.138, 7.624], [2.121, 7.147, 4.287], [5.37, 9.163, 1.323], [9.324, 7.959, 4.907], [9.628, 5.025, 5.318], [4.918, 5.827, 5.162], [6.512, 2.727, 6.157], [1.553, 3.343, 5.314], [5.098, 8.596, 9.655], [7.912, 0.557, 5.475], [7.387, 0.07, 2.213], [6.836, 11.063, 10.562], [0.212, 8.378, 3.043], [6.875, 9.106, 6.305], [5.405, 4.251, 0.101], [8.482, 2.946, 3.858], [8.2, 4.204, 7.644], [3.192, 2.08, 3.801], [7.78, 4.502, 11.08], [10.666, 4.605, 0.324], [4.923, 10.067, 7.567]], "Si": [[10.584, 8.827, 4.444], [6.739, 6.807, 2.676], [2.056, 8.03, 5.658], [2.252, 3.37, 3.844], [0.847, 1.804, 9.216], [2.123, 7.687, 8.61], [1.626, 7.578, 2.799], [5.294, 3.168, 1.332], [5.669, 6.001, 6.516], [3.869, 9.601, 1.707], [6.722, 3.507, 7.602]]}}, "run_times": ["melt and quench on the learned potential PET-MAD-S 1.6 (with VASP's single points, to correct its pressure), 6 runs (99 to 104 atoms): 7,274 to 12,871 s each on 4 vCPUs (AMD EPYC).", "r²SCAN+rVV10 relaxation in VASP, 6 runs (99 to 104 atoms): 448 to 784 s each on 16 vCPUs (AMD EPYC, Intel Xeon).", "r²SCAN response to a field in VASP, 4 runs (99 to 104 atoms): 803 to 2,309 s each on 16 vCPUs (AMD EPYC, Intel Xeon).", "r²SCAN response to a field in VASP (again, by damped steps, as the Born charges had missed their sum rule), 3 runs (99 to 104 atoms): 2,017 to 2,819 s each on 16 vCPUs (AMD EPYC).", "r²SCAN+rVV10 force constants in VASP, 4 runs (99 to 104 atoms): 982 to 1,820 s each on 16 vCPUs (AMD EPYC, Intel Xeon).", "r²SCAN+rVV10 elastic constants in VASP, 6 runs (99 to 104 atoms): 1,497 to 3,543 s each on 16 vCPUs (AMD EPYC, Intel Xeon).", "HSE06 levels in VASP, 4 runs (99 to 104 atoms): 156 to 200 s each on 16 vCPUs (AMD EPYC, Intel Xeon).", "r²SCAN optical spectrum in VASP, 4 runs (99 to 104 atoms): 503 to 782 s each on 16 vCPUs (AMD EPYC)."]}